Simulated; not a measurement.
{"formula": "NdSmGeBr2", "space_group": "P3m1", "property": "effective masses", "method": {"name": "r²SCAN+rVV10 without spin–orbit coupling or phonons, as the bare bands' conductivity masses, averaged over each edge's carriers at 300 K", "program": "Our DFT code and BoltzTraP2 26.3.1"}, "notes": ["A carrier's mass is the harmonic mean over directions.", "The distance to the next band is the least at one k-point, among the states within 0.1 eV of the edge.", "Real 4f levels, which are left out, can lie within the gap, and then take the place of a band edge.", "Spin–orbit coupling splits a degenerate valence top, and can make the holes' density-of-states mass lighter.", "The remaining notes are on the crystal's structure and ground state.", "Nd and Sm are calculated as trivalent, with their 4f electrons held in the core, so those moments and levels are left out. Their PAW files are pslibrary's, regenerated with an added f projector that was set by agreement with VASP."], "caution": "Some of these results are doubtful; see the notes after them.", "structure": {"cell": {"a": 4.24, "c": 9.884}, "sites": [["Nd", "1a", 0, 0, 0], ["Sm", "1b", "1/3", "2/3", 0.3339], ["Ge", "1c", "2/3", "1/3", 0.1692], ["Br", "1a", 0, 0, 0.5098], ["Br", "1b", "1/3", "2/3", 0.8184]], "relaxed_in": "r²SCAN+rVV10", "starting_structure": "a calculated one from the Open Quantum Materials Database"}, "values": {"electron_mass_mₑ": 0.29, "electron_masses_by_direction_mₑ": {"in the ab plane": 0.21, "along c": 1.0}, "electron_density_of_states_mass_mₑ": 0.98, "effective_density_of_conduction_states_at_300_K_per_cm3": 2.4e+19, "conduction_bottom_at": "M", "distance_to_the_next_conduction_band_eV": 2.43, "hole_mass_mₑ": 1.2, "hole_masses_by_direction_mₑ": {"in the ab plane": 0.8, "along c": 13}, "hole_density_of_states_mass_mₑ": 2.4, "effective_density_of_valence_states_at_300_K_per_cm3": 9.5e+19, "valence_top_at": "Γ", "distance_to_the_next_valence_band_eV": 0.0}, "ground_state": {"method": "r²SCAN+rVV10", "program": "our DFT code", "energy_above_hull_meV_per_atom": 1, "magnetic_order_without_4f_moments": "none"}, "notes_on_the_results": {"notes": ["Two bands meet at the valence top, to within 5 meV.", "The gap of these bands, 0.24 eV, is well under HSE06's, 0.41, so a light band's mass is probably too light.", "The remaining notes are on the crystal's structure and ground state.", "Sm's empty 4f level may really lie below the conduction band, and narrow the gap. Sm is really divalent in salts such as its diiodide, but is held trivalent here. So this crystal may really lie above a mixture that holds Sm²⁺. Nd is really divalent in salts such as its diiodide, but is held trivalent here. So this crystal may really lie above a mixture that holds Nd²⁺.", "In r²SCAN+rVV10, a gap as narrow as this crystal's is often half the real one, or less."], "on_the_method": {"known_error": "These bands' gap is far from HSE06's, which our tests don't cover, and a light band's mass can then be off by a factor of two or more."}}, "run_times": {"this_property": ["Our DFT code, r²SCAN+rVV10 single point with band energies (5 atoms, 243 k-points, bands at 54 k-points): 15 s on 4 vCPUs (Intel Xeon).", "Our DFT code, r²SCAN+rVV10 single point with band energies, 5 runs (5 atoms, 243 k-points): from 5 s (bands at 217 k-points) to 13 s (bands at 320 k-points) on 16 vCPUs, summing to 48 s.", "BoltzTraP2, band interpolation and Boltzmann transport (5 atoms, 3 bands, 738 irreducible k-points): 50 s on 4 vCPUs (AMD EPYC).", "Together these used 17 vCPU-minutes."]}}